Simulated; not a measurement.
{"material": "amorphous Hf₈₀Fe₂₀", "nominal_atomic_percent": {"Fe": 20.0, "Hf": 80.0}, "how_its_cells_were_made": "The learned potential PET-OMat-S 1.0 cooled 6 melts of about 100 atoms (starting temperature 2300 to 2500 K) at 18 to 20 K/ps, with its pressure corrected to DFT's, to 45% of their starting temperature, and then to 300 K in a few ps. VASP, in r²SCAN at one k-point, with collinear spin from a ferromagnetic start, then relaxed each glass's atoms and volume at 0 K. So fast a quench leaves more disorder than a real glass has, and the composition may really crystallise or unmix.", "cell": "Number 4 of 6. One cell's values scatter about the glass's.", "atoms_in_the_cell": {"Fe": 20, "Hf": 80}, "structure": {"method": "A learned potential's quench, relaxed in r²SCAN by VASP.", "cubic_cell_side_angstrom": 12.578, "positions_angstrom": {"Fe": [[9.02, 1.73, 12.31], [3.88, 0.31, 2.49], [11.14, 3.35, 5.63], [10.65, 9.94, 1.12], [4.4, 12.28, 6.73], [0.06, 4.68, 10.67], [7.58, 11.75, 3.16], [8.58, 4.98, 2.07], [11.96, 6.58, 3.52], [10.98, 6.21, 11.21], [2.03, 9.48, 0.31], [6.79, 6.02, 5.12], [0.32, 1.06, 6.48], [6.86, 8.81, 12.37], [8.95, 12.41, 7.41], [4.57, 5.59, 8.74], [3.64, 3.59, 5.3], [0.78, 0.65, 12.36], [6.12, 9.67, 6.49], [12.31, 5.73, 0.69]], "Hf": [[3.73, 2.94, 2.93], [8.79, 2.21, 2.44], [6.06, 8.42, 4.18], [4.95, 7.52, 7.01], [11.37, 11.59, 11.6], [5.2, 6.14, 11.25], [0.3, 3.39, 8.04], [0.65, 8.18, 2.0], [3.94, 5.09, 1.0], [3.44, 9.8, 5.55], [6.32, 11.02, 11.09], [11.24, 1.36, 1.06], [8.5, 11.97, 0.53], [2.85, 10.61, 2.7], [11.73, 9.66, 9.15], [0.23, 11.2, 1.58], [0.65, 10.57, 4.82], [6.77, 3.86, 0.39], [11.12, 4.23, 3.12], [10.08, 4.14, 0.15], [10.33, 4.71, 8.7], [8.15, 6.4, 11.63], [8.36, 9.25, 2.04], [8.33, 10.3, 5.3], [6.62, 11.78, 7.78], [4.31, 8.99, 11.88], [6.59, 4.14, 3.47], [7.16, 2.09, 7.95], [5.71, 10.47, 1.57], [4.35, 0.45, 9.64], [10.24, 6.99, 1.33], [5.3, 3.39, 9.89], [1.4, 7.56, 4.81], [8.07, 7.5, 6.61], [8.96, 10.04, 8.26], [3.65, 7.85, 2.11], [10.96, 11.51, 6.3], [9.13, 9.4, 11.44], [8.36, 0.9, 5.2], [10.23, 1.92, 7.52], [8.9, 6.61, 3.92], [2.47, 5.53, 7.01], [1.71, 1.53, 10.18], [4.22, 10.18, 8.65], [8.33, 3.42, 10.38], [5.51, 11.5, 4.47], [11.66, 5.64, 6.01], [3.32, 12.01, 0.01], [11.35, 2.3, 10.63], [6.61, 1.29, 11.42], [0.96, 3.51, 0.09], [1.8, 6.71, 12.08], [2.55, 4.44, 10.05], [5.49, 4.48, 6.62], [6.5, 6.73, 1.64], [3.85, 2.3, 12.38], [7.16, 5.59, 8.72], [9.02, 0.21, 10.0], [8.66, 4.07, 5.82], [2.66, 0.47, 4.88], [2.0, 11.97, 7.62], [9.73, 7.43, 9.19], [1.69, 10.47, 10.44], [1.48, 1.3, 2.19], [10.02, 11.79, 3.08], [0.17, 6.6, 8.97], [11.54, 1.29, 4.3], [6.09, 1.02, 1.94], [12.05, 8.57, 11.9], [10.87, 8.96, 3.7], [3.18, 7.63, 9.55], [6.53, 8.33, 9.58], [4.13, 5.89, 4.23], [1.55, 5.29, 2.68], [1.13, 3.35, 5.05], [11.98, 0.03, 8.89], [1.49, 8.92, 7.46], [11.08, 8.47, 6.63], [3.24, 2.37, 7.45], [5.43, 1.78, 5.21]]}}, "density": {"method": "The volume that VASP's r²SCAN gave after the learned potential's quench.", "known_error": "Against 31 measured amorphous metals it was 3% high on average, and its root-mean-square error in a change was 9%.", "g_per_cm3": 12.8}}